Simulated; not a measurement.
{"formula": "Cd2FeIrO6", "space_group": "P2_1/c", "property": "altermagnetism and spin splitting", "method": {"name": "r²SCAN+U (U = 2.5 eV on Fe)", "program": "dft", "known_error": "Its classing of a given order agreed with a second analysis for all 137 antiferromagnets in our tests, so it is as sure as the calculated order and structure."}, "notes": ["In the calculated order, spins are opposed in half of the Fe–Ir pairs at 3.81 Å and in half at 3.85 Å. The real crystal's pattern can be another.", "The values leave out spin–orbit coupling.", "The remaining notes are on the crystal's structure and ground state.", "The ground state's band edges weren't searched for again with spin–orbit coupling, so its gap with that may be too wide. The ground state's two gaps alone don't show whether spin–orbit coupling has inverted the bands.", "The magnetic orders were compared without spin–orbit coupling, which is strong on Ir, and can change which is lowest.", "r²SCAN+U can choose the wrong magnetic order, or give one to a crystal that really has none."], "caution": "The crystal's structure or ground state is in some doubt; see the notes after the results.", "structure": {"cell": {"a": 5.357, "b": 5.431, "c": 9.353, "beta": 124.49}, "sites": [["Cd", "4e", 0.2386, 0.0455, 0.7479], ["Fe", "2a", 0, 0, 0], ["Ir", "2d", 0.5, 0, 0.5], ["O", "4e", 0.1453, 0.2012, 0.4446], ["O", "4e", 0.2605, 0.7074, 0.4488], ["O", "4e", 0.3533, 0.0377, 0.2523]], "relaxed_in": "r²SCAN+U (U = 2.5 eV on Fe)", "starting_structure": "a calculated one from the Alexandria database"}, "values": {"is_altermagnet": false, "largest_spin_moment_within_a_sphere_μB": 3.94, "best_other_order_less_best_altermagnet_meV_per_magnetic_atom": -13}, "ground_state": {"method": "r²SCAN+U", "program": "dft", "energy_above_hull_meV_per_atom": 56, "magnetic_order": "antiferromagnetic"}, "notes_on_the_results": {"notes": ["It isn't an altermagnet, since a translation takes one spin's atoms to the other's, which makes the two spins' bands the same at every k-point. Of the orders that were searched, the best altermagnet lies 13 meV per Fe or Ir atom higher.", "The remaining notes are on the crystal's structure and ground state.", "In its magnetic order, a distortion shifts atoms by up to 0.03 Å, which is averaged out in the structure that is given.", "The crystal has moments on Ir, which has no U, and in our tests on such compounds so narrow a gap in r²SCAN+U was typically a seventh of HSE06's."]}}